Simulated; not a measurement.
{"formula": "AuZn8", "space_group": "I4/mmm", "property": "Mössbauer parameters", "of": {"nucleus": "197Au"}, "method": {"name": "r²SCAN", "program": "dft", "known_error": "Those of linear gold(I) were 11 to 38% too small, and those of square-planar gold(III) up to 1.9 mm/s off, most of all where the measured one is near zero."}, "notes": ["Spin–orbit coupling is left out, which can move the gradients at and beside Au. In our tests it moved some heavy elements' by next to nothing, and Bi's in Bi₂Se₃ by over half.", "The line was fitted to shifts from −1.47 to +2.45 mm/s, so one outside that range may be further off."], "structure": {"cell": {"a": 8.213, "c": 3.872}, "sites": [["Au", "2a", 0, 0, 0], ["Zn", "8h", 0.3298, 0.3298, 0], ["Zn", "8i", 0.3366, 0, 0]], "relaxed_in": "r²SCAN", "starting_structure": "a calculated one from the Alexandria database"}, "values": {"sites": {"Au": {"isomer_shift_mm_per_s": null, "quadrupole_splitting_mm_per_s": 0.18, "Vzz_1e21_V_per_m2": 1.73, "asymmetry": 0, "Vzz_axis": "along c"}}}, "ground_state": {"method": "r²SCAN", "program": "dft", "energy_above_hull_meV_per_atom": 47, "magnetic_order": "none"}, "notes_on_the_results": {"notes": ["The parameters are for atoms at rest. Velocities are for the γ ray of 77.3 keV. The splitting has the sign of eQVzz, for the ground level's tabulated quadrupole moment Q of +547 mb (Stone, IAEA, INDC(NDS)-0833, 2021).", "At Au the isomer shift comes out as +3.17 mm/s.", "At Au, a coarser mesh of k-points changes the quadrupole splitting by 0.02 mm/s.", "By Löwdin's projections in the DFT code, Au's d orbitals hold 9.76 electrons, and dxy + dx²−y² − (dxz + dyz)/2 − dz² is 0.00, with z along the axis of Vzz. These counts move charge from anions to cations, so they compare only between sites with like neighbours, and to about 0.03 electron. A positive imbalance makes Vzz more positive, but uneven p orbitals, which aren't counted, often outweigh it.", "The isomer shift is against a source in Pt, from the density at the nucleus by a straight line that is fitted to the measured shifts of 12 sites. It misses those by nearly a fifth of their range, so the shift isn't given as a value."]}, "run_times": {"this_property": ["r²SCAN single point with electric field gradients (9 atoms, 3,000 k-points): 30 s on 4 vCPUs (Intel Xeon).", "r²SCAN single point with electric field gradients on a coarser k-mesh as a check (9 atoms, 1,536 k-points): 43 s on 4 vCPUs (Intel Xeon).", "r²SCAN single point (9 atoms, 648 k-points): 24 s on 4 vCPUs (AMD EPYC).", "Together these used 6.5 vCPU-minutes."]}}